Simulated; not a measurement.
{"conductor": "Cu (fcc)", "space_group": "Fm-3m (225)", "shape": "a free-standing (110) film", "atoms_in_the_bare_cut's_repeat": "Cu40", "nominal_thickness_nm_at_r²SCAN's_lattice": 5.06, "series": ["The (110) films of Cu (fcc)"], "about": "The ballistic conductance counts the channels that are open along the current, with the atoms at rest. It's the most that this perfect periodic structure could pass, with ideal contacts, and isn't a resistivity: a real line conducts far less once it's longer than a mean free path, and roughness can scatter its surface's states most.", "method": "Plane-wave PAW DFT in VASP, in r²SCAN, PBEsol and RPBE, at 450 eV, with the datasets Cu, about 15 Å of vacuum and no dipole correction. The structure is r²SCAN's, and in PBEsol and RPBE it's scaled evenly to that method's own bulk volume, without being relaxed again. The self-consistent run, which gives the work function, has a Gaussian smearing of 0.06 eV, and k-points that span 96 Å or more. In its fixed potential we took the bands and their slopes at 234 k-points in r²SCAN. Our own script then continued each level linearly across its cell of that mesh, found the chemical potential at 300 K, and averaged the number of open channels over the electrons' energies. The bulk's values are calculated likewise, along the same direction. The nominal thickness is that of a layer that holds the conductor's atoms at the bulk's mean volume for an atom. The excess energy is at 0 K, over as much of the bulk crystal as its atoms make. 1 fΩ m² is 10⁻¹⁵ Ω m², and one quantum is 77.5 µS.", "structure_found_by": "It's a flat cut through the crystal. It keeps r²SCAN's bulk lattice along its plane, in the shortest repeat. PBEsol relaxed all its atoms, both as cut and from a shaken start with no symmetry. The shaken one ended no lower, to within 11 meV, so r²SCAN then relaxed the other. Longer repeats and other packings weren't searched, so it needn't be the lowest form, and a real film might reconstruct or break up. r²SCAN's relaxation has 0.1 eV of smearing, and k-points that span 40 Å or more. With those it also tried a start with parallel moments and one with mixed signs. No moment of 0.1 μB stayed that lowers the cell by 3 meV, so the final runs start with no spin.", "tests": "Our sums gave free electrons' exact conductance within 1% in one, two and three dimensions, but they can miscount at a node or a small gap, usually upwards, unless the mesh there is very fine. Several metals' bulk conductances are within about 1% of those that a second code, our DFT code, gave by another method, and CoSi's and CuAl2's within 3%. A finer mesh moved most tested bulks' by at most about 1%. In seven films, of Cu, Ru, Mo, NiAl, MoP, CoSi and NbAs, a cutoff of 600 eV, 5 Å more vacuum, denser k-points or a finer mesh for the bands moved r²SCAN's conductance by at most 1.1%, its excess energy by 0.4% and its work function by 0.03 eV (0.7%). ", "lab_check": "The conductance hasn't been checked against measurements. The work functions missed our check, on 24 clean faces of ten elements, in films of 1.5 nm or more, against Derry, Kern and Worth's recommended values (as arXiv:1902.07811 quotes them). On average r²SCAN's were 0.28 eV (5.9%) off, PBEsol's 0.20 eV (4.2%) and RPBE's 0.41 eV (8.7%), mostly too low, where our mark was 5%. Their changes between faces were 38 to 43% off, against a mark of 35%, though about 89% had the right sign.", "results": {"r²SCAN": {"ballistic_conductance_along": {"[1-10]": {"in_quanta_of_2e2_over_h_per_nm_of_width": 75.9, "per_area_of_the_cross_section_per_fOhm_m2": 1.16, "the_bulk's_per_fOhm_m2": 1.17, "over_the_bulk's": 0.99, "quanta_with_the_chemical_potential_shifted_by_eV": {"-0.2": 73.7, "-0.1": 75.0, "+0.1": 75.8, "+0.2": 75.8}, "conductivity_over_the_bulk's_if_all_states_had_one_lifetime": 0.93}, "[001]": {"in_quanta_of_2e2_over_h_per_nm_of_width": 64.4, "per_area_of_the_cross_section_per_fOhm_m2": 0.987, "the_bulk's_per_fOhm_m2": 1.11, "over_the_bulk's": 0.892, "quanta_with_the_chemical_potential_shifted_by_eV": {"-0.2": 62.7, "-0.1": 63.8, "+0.1": 64.0, "+0.2": 64.3}, "conductivity_over_the_bulk's_if_all_states_had_one_lifetime": 0.819}}, "density_of_states_at_the_chemical_potential_per_eV_and_atom_of_the_conductor": 0.301, "the_bulk's_density_of_states": 0.282, "work_function_eV": 4.35, "excess_energy_eV_per_atom": 0.051, "excess_energy_per_nominal_surface_J_m2": 1.8}, "PBEsol": {"lengths_scaled_by": 0.9966, "ballistic_conductance_along": {"[1-10]": {"in_quanta_of_2e2_over_h_per_nm_of_width": 75.6, "per_area_of_the_cross_section_per_fOhm_m2": 1.16, "the_bulk's_per_fOhm_m2": 1.18, "over_the_bulk's": 0.982, "quanta_with_the_chemical_potential_shifted_by_eV": {"-0.2": 74.6, "-0.1": 75.2, "+0.1": 75.2, "+0.2": 75.8}, "conductivity_over_the_bulk's_if_all_states_had_one_lifetime": 0.927}, "[001]": {"in_quanta_of_2e2_over_h_per_nm_of_width": 64.7, "per_area_of_the_cross_section_per_fOhm_m2": 0.995, "the_bulk's_per_fOhm_m2": 1.12, "over_the_bulk's": 0.889, "quanta_with_the_chemical_potential_shifted_by_eV": {"-0.2": 62.9, "-0.1": 63.8, "+0.1": 64.3, "+0.2": 64.7}, "conductivity_over_the_bulk's_if_all_states_had_one_lifetime": 0.815}}, "density_of_states_at_the_chemical_potential_per_eV_and_atom_of_the_conductor": 0.314, "the_bulk's_density_of_states": 0.295, "work_function_eV": 4.48, "excess_energy_eV_per_atom": 0.052, "excess_energy_per_nominal_surface_J_m2": 1.87}, "RPBE": {"lengths_scaled_by": 1.0272, "ballistic_conductance_along": {"[1-10]": {"in_quanta_of_2e2_over_h_per_nm_of_width": 74.1, "per_area_of_the_cross_section_per_fOhm_m2": 1.11, "the_bulk's_per_fOhm_m2": 1.12, "over_the_bulk's": 0.989, "quanta_with_the_chemical_potential_shifted_by_eV": {"-0.2": 72.3, "-0.1": 72.6, "+0.1": 74.1, "+0.2": 74.4}, "conductivity_over_the_bulk's_if_all_states_had_one_lifetime": 0.936}, "[001]": {"in_quanta_of_2e2_over_h_per_nm_of_width": 62.4, "per_area_of_the_cross_section_per_fOhm_m2": 0.931, "the_bulk's_per_fOhm_m2": 1.05, "over_the_bulk's": 0.886, "quanta_with_the_chemical_potential_shifted_by_eV": {"-0.2": 60.9, "-0.1": 61.6, "+0.1": 62.1, "+0.2": 61.7}, "conductivity_over_the_bulk's_if_all_states_had_one_lifetime": 0.801}}, "density_of_states_at_the_chemical_potential_per_eV_and_atom_of_the_conductor": 0.333, "the_bulk's_density_of_states": 0.309, "work_function_eV": 4.19, "excess_energy_eV_per_atom": 0.038, "excess_energy_per_nominal_surface_J_m2": 1.29}}, "agreement_on_the_conductance_per_area": {"[1-10]": {"range_across_methods_as_percent_of_their_mean": 5, "it_is": "within 3% of the bulk's in at least one method"}, "[001]": {"range_across_methods_as_percent_of_their_mean": 7, "it_is": "below the bulk's in every method"}}, "inside_the_film": {"about": "In r²SCAN. The shares of the conductance along [1-10] weigh each state by its projections on the atoms' spheres, which favour d orbitals.", "layers": 40, "spacings_of_the_top_layers_in_the_bulk_and_here_A": [[1.264, 1.141], [1.264, 1.316], [1.264, 1.254]], "percent_of_the_conductance_by_layer_from_the_top": [["Cu", 2.3], ["Cu", 2.5], ["Cu", 2.5], ["Cu", 2.4], ["Cu", 2.6], ["Cu", 2.5], ["Cu", 2.5], ["Cu", 2.5], ["Cu", 2.5], ["Cu", 2.5], ["Cu", 2.5], ["Cu", 2.5], ["Cu", 2.5], ["Cu", 2.5], ["Cu", 2.5], ["Cu", 2.5], ["Cu", 2.5], ["Cu", 2.5], ["Cu", 2.5], ["Cu", 2.5], ["Cu", 2.5], ["Cu", 2.5], ["Cu", 2.5], ["Cu", 2.5], ["Cu", 2.5], ["Cu", 2.5], ["Cu", 2.5], ["Cu", 2.5], ["Cu", 2.5], ["Cu", 2.5], ["Cu", 2.5], ["Cu", 2.5], ["Cu", 2.5], ["Cu", 2.5], ["Cu", 2.5], ["Cu", 2.6], ["Cu", 2.4], ["Cu", 2.5], ["Cu", 2.5], ["Cu", 2.3]], "surface_states": {"about": "States with over three quarters of their weight within 5 Å of the outermost atoms. We haven't tested which of them are topological.", "percent_of_the_conductance": 1, "percent_of_the_atoms_that_lie_there": 25}}, "structure_in_r²SCAN": {"repeat_A": [[2.5284, 0.0, 0.0], [0.0, 3.5756, 0.0]], "currents'_directions": {"[1-10]": [1.0, 0.0, 0.0], "[001]": [0.0, 1.0, 0.0]}, "atoms_A": [["Cu", 1.264, 1.788, 7.547], ["Cu", 0.0, 0.0, 8.689], ["Cu", 1.264, 1.788, 10.005], ["Cu", 0.0, 0.0, 11.258], ["Cu", 1.264, 1.788, 12.532], ["Cu", 0.0, 0.0, 13.793], ["Cu", 1.264, 1.788, 15.068], ["Cu", 0.0, 0.0, 16.332], ["Cu", 1.264, 1.788, 17.598], ["Cu", 0.0, 0.0, 18.866], ["Cu", 1.264, 1.788, 20.136], ["Cu", 0.0, 0.0, 21.396], ["Cu", 1.264, 1.788, 22.668], ["Cu", 0.0, 0.0, 23.928], ["Cu", 1.264, 1.788, 25.195], ["Cu", 0.0, 0.0, 26.46], ["Cu", 1.264, 1.788, 27.722], ["Cu", 0.0, 0.0, 28.989], ["Cu", 1.264, 1.788, 30.255], ["Cu", 0.0, 0.0, 31.515], ["Cu", 1.264, 1.788, 32.785], ["Cu", 0.0, 0.0, 34.045], ["Cu", 1.264, 1.788, 35.311], ["Cu", 0.0, 0.0, 36.578], ["Cu", 1.264, 1.788, 37.84], ["Cu", 0.0, 0.0, 39.105], ["Cu", 1.264, 1.788, 40.372], ["Cu", 0.0, 0.0, 41.632], ["Cu", 1.264, 1.788, 42.904], ["Cu", 0.0, 0.0, 44.164], ["Cu", 1.264, 1.788, 45.434], ["Cu", 0.0, 0.0, 46.702], ["Cu", 1.264, 1.788, 47.968], ["Cu", 0.0, 0.0, 49.232], ["Cu", 1.264, 1.788, 50.507], ["Cu", 0.0, 0.0, 51.768], ["Cu", 1.264, 1.788, 53.042], ["Cu", 0.0, 0.0, 54.295], ["Cu", 1.264, 1.788, 55.611], ["Cu", 0.0, 0.0, 56.753]]}, "run_times": ["r²SCAN relaxation of a bulk crystal, in VASP (1 atoms): 18 s on 16 vCPUs (AMD EPYC).", "r²SCAN bands of a bulk crystal, in VASP (1 atoms): 175 s on 16 vCPUs (AMD EPYC).", "PBEsol relaxation of a bulk crystal, in VASP, 2 runs (1 atoms): 5 to 10 s each on 16 vCPUs (AMD EPYC).", "PBEsol bands of a bulk crystal, in VASP (1 atoms): 83 s on 16 vCPUs (AMD EPYC).", "RPBE relaxation of a bulk crystal, in VASP, 2 runs (1 atoms): 6 to 14 s each on 16 vCPUs (AMD EPYC).", "RPBE bands of a bulk crystal, in VASP (1 atoms): 78 s on 16 vCPUs (AMD EPYC).", "PBEsol relaxation of a film, in VASP, 2 runs (40 atoms): 1,481 to 4,203 s each on 32 vCPUs (AMD EPYC, Intel Xeon).", "r²SCAN relaxation of a film, in VASP (40 atoms): 6,764 s on 32 vCPUs (Intel Xeon).", "r²SCAN single point of a film, in VASP, 2 runs (40 atoms): 5,624 to 10,406 s each on 32 vCPUs (Intel Xeon).", "r²SCAN bands of a film, in VASP (40 atoms): 19,574 s on 32 vCPUs (Intel Xeon).", "r²SCAN single point of a bulk crystal, in VASP (1 atoms): 209 s on 16 vCPUs (AMD EPYC).", "PBEsol bands of a film, in VASP (40 atoms): 12,630 s on 32 vCPUs (AMD EPYC).", "PBEsol single point of a bulk crystal, in VASP (1 atoms): 167 s on 16 vCPUs (AMD EPYC).", "RPBE bands of a film, in VASP (40 atoms): 11,551 s on 32 vCPUs (AMD EPYC).", "RPBE single point of a bulk crystal, in VASP (1 atoms): 144 s on 16 vCPUs (AMD EPYC)."]}